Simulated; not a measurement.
{"formula": "Mn2Sb", "space_group": "P4/nmm", "property": "optical response and colour of a metal", "method": {"name": "r²SCAN", "program": "dft", "known_error": "In our tests on 21 metals, its reflectance near 633 nm missed the measured one by 4 percentage points in the median, but by 19 to 28 in copper, TiN and AuAl₂, and in an earlier test by 38 in VN."}, "notes": ["The spectrum is that of independent particles, without local fields or spin–orbit coupling. The free electrons' damping isn't calculated, but taken as 0.1 eV. The transitions between bands are smeared by 0.1 eV, and their lifetimes, which would smooth peaks and dips, are left out.", "A reflectance is a flat surface's at normal incidence, and the colour is that of its mirror reflection in daylight. They and ε are means over polarisations. The film is free-standing and has that mean ε, and the sunlight is AM1.5G. The sphere is far smaller than the wavelength, and a value for a range is a mean over photon energy.", "These are the figures of the magnetic order that is given, and can change much with that order. The plasma energy and colour can be far off if the moments are false.", "The lowest plasmon is taken as the first energy at which ε₁ rises through zero with an ε₂ under 2, or under 5 if that zero is sharp. The strongest peak of energy loss can lie far higher. Over 8 eV ε₁ often grazes zero, so the plasmon can be many eV wide, and another zero could have counted. Its energy hasn't been tested against measurement.", "The remaining notes are on the crystal's structure and ground state.", "r²SCAN can give a metal moments that are too large, or that the real one lacks, and can choose the wrong order.", "r²SCAN's large moments on Mn made several metals' volumes over 5% too large in our tests."], "caution": "The crystal's structure or ground state is in some doubt; see the notes after the results.", "values": {"unscreened_plasma_energy_of_free_electrons_eV": 2.86, "least_unscreened_plasma_energy_over_polarisations_eV": 2.58, "polarisation_of_plasmon_and_onset": "across c", "lowest_plasmon_eV": 15.39, "interband_onset_eV": null, "reflectance_percent": {"450 nm": 43, "550 nm": 46, "633 nm": 46, "650 nm": 46}, "permittivity_at_633_nm": {"ε1": 6.6, "ε2": 17}, "interband_ε2": {"0.5 eV": 14, "0.75 eV": 15, "1 eV": 18, "1.25 eV": 18, "1.5 eV": 24, "2 eV": 17, "3 eV": 11, "5 eV": 10}, "colour_CIELAB": {"L*": 73, "a*": 0, "b*": 3, "C*": 3}, "sunlight_absorbed_by_an_opaque_piece_percent": 53, "daylight_through_a_10_nm_film_percent": 28, "width_of_hyperbolic_range_eV": 0.0, "absorption_of_a_small_sphere_in_water_um2_per_um3": {"400 to 700 nm": 14, "700 to 1350 nm": 4.6}, "mean_interband_ε2_from_800_to_2500_nm": 18}, "structure": {"origin_choice": 2, "cell": {"a": 4.168, "c": 6.507}, "sites": [["Mn", "2a", 0.75, 0.25, 0], ["Mn", "2c", 0.25, 0.25, 0.2885], ["Sb", "2c", 0.25, 0.25, 0.7203]], "relaxed_in": "r²SCAN", "starting_structure": "a measured one from the Crystallography Open Database"}, "ground_state": {"method": "r²SCAN", "program": "dft", "energy_above_hull_meV_per_atom": 0, "magnetic_order": "ferrimagnetic", "kind_of_order_is_decided_in_this_method": false}, "notes_on_the_results": {"notes": ["The free electrons' plasma energy is 2.86 eV (3.0 across c and 2.6 along c). The plasmon is given for light polarised across c, where the crystal conducts best. That polarisation's ε₁ first rises through zero at 0.55 eV, but with an ε₂ of 19 that is too damped to count as a plasmon. The lowest zero that is sharp, or has little loss, is the plasmon at 15.39 eV.", "Up to 8 eV, the mean ε₂ of the transitions between bands has local peaks of 24 at 1.5 eV and 15 at 4.2 eV. For light polarised across c, the ε₂ of the transitions between bands is already over 1 at 0.3 eV, the lowest energy that is looked at, so no onset is given. A clear window, in which it stays under 1 just above the plasmon, is looked for only where the plasmon lies under 5 eV.", "At 633 nm, depending on the polarisation, it reflects 45% across c and 48% along c, a contrast of 3 points.", "The absorption of a small sphere of it in water has no strong, clear peak between 0.5 and 5 eV, but rises to 49 μm² per μm³ by 5 eV. The sphere's plasmon needs ε₁ near −3.5 and a small ε₂.", "From 4.99 eV to 5.20 eV, ε₁ is negative for one polarisation and positive for another, and that is the widest of several such stretches. But to count as hyperbolic it has to be larger in size than ε₂ in both, and no such range is 0.05 eV wide. Within that stretch it comes nearest at 5.08 eV, where ε is 0.29 + 9.2i across c and −3.3 + 12i along c.", "The remaining notes are on the crystal's structure and ground state.", "Learned potentials relaxed some other structures of this formula and put them higher, and DFT didn't calculate them, so one may still be lower.", "The magnetic order is undecided, since the lowest states are too close to rank with confidence."]}, "run_times": {"this_property": ["r²SCAN single point with independent-particle optics (6 atoms, 784 k-points, 54 empty bands, spin-polarised): 30 min on 4 vCPUs (AMD EPYC)."]}}